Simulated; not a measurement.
{"reaction": "Mo(thd)3 + H2 → MoH(thd)2 + Hthd", "what": "Exchange of thd in tris(2,2,6,6-tetramethyl-3,5-heptanedionato)molybdenum with H2, in the gas", "ligands": {"thd": "2,2,6,6-tetramethyl-3,5-heptanedionato"}, "about": "Each species is calculated as one uncharged molecule in vacuum, in its lowest form found, whatever its form in a real solid, liquid or vapour. Molecules are chosen to fill series, and some have never been made.", "series": ["Exchange of X in MoX3 with H2, in the gas"], "method": {"program": "The DFT code, in Gaussian basis sets, with all electrons and scalar relativity (X2C).", "structures": "Shapes, conformers and spins were searched with the learned potential OrbMol-v2. The lowest few of each spin were then relaxed in PBE0-D3(BJ), which also gave the harmonic vibrations. That used x2c-TZVPPall on C and H, and the energies' basis on other atoms.", "energies": "Single points on those structures, each with a search for lower electronic states, in x2c-TZVPPall (quadruple zeta from K on) with added diffuse functions, and with no counterpoise correction. Open shells are unrestricted, and so is a singlet where that lowers it. Each species has the spin that is lowest in ωB97M-V, which is the main method. ωB97M(2) is a double hybrid. Its second-order term can fail badly for a partly filled d shell, above all in the first row.", "thermal_terms": "An ideal gas at 1 bar, of rigid rotors with PBE0-D3(BJ)'s unscaled harmonic vibrations. The entropy of modes under about 100 cm⁻¹ is damped by Grimme's formula. Only one conformer counts, so entropies and free energies of floppy molecules are rough. All the methods share these terms, and the spin–orbit shift.", "charges_and_bond_orders": "Intrinsic charges and spin populations come from the DFT code's own form of intrinsic atomic orbitals, and bond orders are Wiberg–Mayer indices in similar orbitals.", "spin_orbit_coupling": "Its shift is that of self-consistent two-component PBE0, in a triple-zeta basis with spin–orbit core potentials on heavy atoms. A light degenerate radical has its first-order lowering instead, and a free F, Cl or Br atom has its hydride's shift plus that lowering (an atom's from the DFT code's built-in PBE atom)."}, "check_against_measurements": "This reaction counts as unchecked, as the check had too few cases like it. On 30 measured exchange enthalpies (nearly all the mean, per ligand, of replacing all of a centre's halides, methyls or hydrides with HF or water), ωB97M-V is off by a mean of 5 kJ/mol (11%), and passes the marks that were set beforehand.", "check_of_the_search": "Of 139 random reactions that were searched again, with 2.5 times the effort and other random starts, 0 of 263 species and 2 of 32 saddles came out over 4 kJ/mol lower. The largest fall in a barrier was 41 kJ/mol (13%). The reaction enthalpies moved by a mean of 0.1 kJ/mol (0.04%). That leaves out 1 whose repeat hadn't ended.", "products_less_reactants": {"enthalpy_at_298_K_kJ_per_mol": {"ωB97M-V": 204.4, "PBE0-D3(BJ)": 186.9, "r²SCAN-D4": 208.4, "ωB97M(2)": 214.4}, "agreement": "The 4 values agree on its sign. They span 28 kJ/mol, or 13% of ωB97M-V's.", "its_parts_kJ_per_mol": {"ωB97M-V electronic energy": 196.2, "spin–orbit shift": -0.1, "PBE0-D3(BJ) zero-point energy": 15.2, "heating to 298 K": -7.0}, "PBE0-D3(BJ)_entropy_at_298_K_J_per_mol_K": 90, "ωB97M-V_Gibbs_energy_at_1_bar_kJ_per_mol": {"298 K": 177, "500 K": 158, "700 K": 139}, "D3(BJ)_dispersion's_part_of_PBE0's_value_kJ_per_mol": 35.4}, "barrier": {"path": "One step, in the reactant's spin, in which one molecule of the co-reactant binds to the centre, and passes a hydrogen to the leaving ligand's donor atom. No other mechanism was searched, and one may be faster. Oxidative addition followed by reductive elimination, a common path on a centre with d electrons to spare, wasn't searched.", "search": "It's the lowest found in 48 tries with the learned potential OrbMol-v2, refined in PBE0-D3(BJ). Only the potential's own saddle, which lies close by, was followed downhill to both sides.", "check_against_measurements": "This kind of step is unchecked, as the check had no such case. A check on 9 measured activation energies (of β-hydride elimination from alkyls of B, Al and Ga, and of the decay of SiH4, Si2H6 and GeH4) missed its marks, as only 5 gave a saddle in PBE0. With ωB97M-V added for such saddles, 9 of the same cases give one, and ωB97M-V is off by a mean of 10 kJ/mol (6.3%), and most on Si2H6, whose saddle lies under its products. Its changes between like molecules are 83% off, and too few are clear for a verdict.", "notes": ["In enthalpy the saddle lies below the separate products, so parting those takes more than this barrier."], "from_the_separate_reactants_to_the_saddle_without_tunnelling": {"enthalpy_at_298_K_kJ_per_mol": {"ωB97M-V": 138.8, "PBE0-D3(BJ)": 125.6, "r²SCAN-D4": 132.6, "ωB97M(2)": 145.2}, "agreement": "The 4 values agree on its sign. They span 20 kJ/mol, or 14% of ωB97M-V's.", "its_parts_kJ_per_mol": {"ωB97M-V electronic energy": 135.8, "spin–orbit shift": 0.0, "PBE0-D3(BJ) zero-point energy": 9.8, "heating to 298 K": -6.8}, "PBE0-D3(BJ)_entropy_at_298_K_J_per_mol_K": -113, "ωB97M-V_Gibbs_energy_at_1_bar_kJ_per_mol": {"298 K": 173, "500 K": 198, "700 K": 224}, "D3(BJ)_dispersion's_part_of_PBE0's_value_kJ_per_mol": -12.9}, "saddle_in_PBE0-D3(BJ)": {"imaginary_wavenumber_cm⁻¹": 791, "breaking": [{"bond": "H–H", "length_Å": 0.96, "order": 0.46}, {"bond": "Mo–O", "length_Å": 3.376, "order": 0.05}], "forming": [{"bond": "O–H", "length_Å": 1.274, "order": 0.34}, {"bond": "Mo–H", "length_Å": 1.837, "order": 0.33}], "moving_hydrogen's_intrinsic_charge_e": 0.23, "centre's_intrinsic_charge_e": 1.34, "atoms_Å": "Mo 0.000 0.000 0.000; C 1.120 -2.021 -4.174; C 2.287 -1.331 -3.460; C 3.200 -0.685 -4.492; C 3.081 -2.369 -2.662; C 1.681 -0.341 -2.470; O 0.964 -0.888 -1.577; C 1.911 1.033 -2.581; C 1.345 2.022 -1.771; C 1.711 3.493 -1.940; C 2.489 3.892 -0.681; C 0.417 4.304 -2.016; C 2.562 3.777 -3.170; O 0.522 1.805 -0.830; H 0.533 -1.302 -4.749; H 0.461 -2.506 -3.455; H 1.504 -2.776 -4.864; H 4.047 -0.179 -4.024; H 2.666 0.036 -5.114; H 3.600 -1.457 -5.152; H 2.454 -2.837 -1.904; H 3.458 -3.143 -3.334; H 3.936 -1.907 -2.164; H 2.568 1.359 -3.367; H 1.892 3.709 0.212; H 2.743 4.954 -0.722; H 3.417 3.322 -0.595; H 0.650 5.370 -2.068; H -0.160 4.038 -2.905; H -0.203 4.122 -1.139; H 3.528 3.270 -3.124; H 2.757 4.849 -3.233; H 2.056 3.476 -4.090; C -3.872 5.017 0.211; C -3.918 3.669 -0.497; C -5.328 3.083 -0.374; C -3.580 3.874 -1.976; C -2.945 2.625 0.066; O -2.947 1.541 -0.583; C -2.223 2.911 1.232; C -1.357 2.084 1.946; C -0.822 2.522 3.311; C -1.496 3.764 3.878; C -1.008 1.359 4.288; C 0.674 2.795 3.126; O -0.933 0.953 1.568; H -4.181 4.944 1.256; H -4.561 5.704 -0.285; H -2.875 5.461 0.173; H -5.597 2.925 0.673; H -5.394 2.128 -0.894; H -6.055 3.772 -0.811; H -2.588 4.313 -2.094; H -4.307 4.552 -2.429; H -3.602 2.927 -2.512; H -2.427 3.867 1.678; H -2.575 3.628 3.980; H -1.091 3.971 4.871; H -1.315 4.647 3.263; H -2.067 1.137 4.436; H -0.519 0.459 3.918; H -0.577 1.620 5.257; H 1.177 1.926 2.706; H 0.836 3.643 2.456; H 1.131 3.033 4.090; C 4.478 -1.753 2.840; C 3.847 -0.665 1.982; C 3.897 0.666 2.735; C 4.630 -0.535 0.671; C 2.395 -0.948 1.601; O 1.839 -0.002 0.963; C 1.782 -2.158 1.927; C 0.477 -2.531 1.583; C -0.106 -3.868 2.027; C -1.349 -3.565 2.870; C -0.517 -4.633 0.766; C 0.859 -4.720 2.841; O -0.320 -1.827 0.893; H 4.512 -2.713 2.321; H 5.506 -1.472 3.078; H 3.944 -1.887 3.782; H 4.932 0.911 2.980; H 3.482 1.469 2.128; H 3.330 0.613 3.667; H 4.633 -1.479 0.124; H 5.666 -0.261 0.885; H 4.189 0.231 0.033; H 2.359 -2.865 2.495; H -2.060 -2.963 2.306; H -1.082 -3.020 3.779; H -1.833 -4.499 3.164; H -0.993 -5.576 1.044; H 0.353 -4.861 0.146; H -1.218 -4.049 0.172; H 1.164 -4.221 3.762; H 0.366 -5.654 3.119; H 1.754 -4.977 2.271; H -1.573 -0.135 -0.940; H -2.053 0.635 -0.624"}}, "rates": {"method": "Transition-state theory for this one path, with no tunnelling or recrossing, for a free precursor molecule in 100 Pa of the co-reactant. It's capped where the step or its reverse would outrun the collisions of hard spheres 5 Å across. Oxidative addition followed by reductive elimination, a common path on a centre with d electrons to spare, wasn't searched. It's the forward rate alone, in the high-pressure limit, so a small molecule at a reactor's pressure can be far slower, and a surface far faster. The rates aren't checked against measurements, and an error of 10 kJ/mol changes one 8-fold at 300 °C. The methods share their entropies, whose error can be tenfold too, and isn't in the spread.", "200 °C": {"log10_of_the_rate_per_s": {"ωB97M-V": -11.4, "PBE0-D3(BJ)": -10.0, "r²SCAN-D4": -11.6, "ωB97M(2)": -12.3}, "spread_across_methods_in_powers_of_ten": 2.3, "in_ωB97M-V": {"set_by": "the saddle", "ΔH_kJ_per_mol": 136, "log10_of_the_prefactor_of_exp(−ΔH/RT)_per_s": 3.6}}, "300 °C": {"log10_of_the_rate_per_s": {"ωB97M-V": -8.8, "PBE0-D3(BJ)": -7.6, "r²SCAN-D4": -8.2, "ωB97M(2)": -9.4}, "spread_across_methods_in_powers_of_ten": 1.8, "in_ωB97M-V": {"set_by": "the saddle", "ΔH_kJ_per_mol": 135, "log10_of_the_prefactor_of_exp(−ΔH/RT)_per_s": 3.5}}, "400 °C": {"log10_of_the_rate_per_s": {"ωB97M-V": -6.9, "PBE0-D3(BJ)": -5.9, "r²SCAN-D4": -6.4, "ωB97M(2)": -7.4}, "spread_across_methods_in_powers_of_ten": 1.5, "in_ωB97M-V": {"set_by": "the saddle", "ΔH_kJ_per_mol": 135, "log10_of_the_prefactor_of_exp(−ΔH/RT)_per_s": 3.5}}}, "species": [{"species": "Mo(thd)3", "name": "tris(2,2,6,6-tetramethyl-3,5-heptanedionato)molybdenum", "formula": "C33H57MoO6", "spin": "quartet", "⟨S²⟩_in_ωB97M-V": 3.759, "spins_tried": ["doublet", "quartet"], "electronic_energies_of_other_low_spins_over_this_one_kJ_per_mol": {"broken-symmetry doublet (a mixture of spins, with ⟨S²⟩ = 1.63 in ωB97M-V)": {"ωB97M-V": 75.6, "PBE0-D3(BJ)": 71.3, "r²SCAN-D4": 64.5, "ωB97M(2)": 71.9}}, "starts_relaxed": {"by the learned potential": 74, "by DFT, until clearly higher": 4}, "in_PBE0-D3(BJ)": {"bonds_to_the_centre": [{"ligand": "thd", "count": 3, "binds": "by 2 of its 2 possible donor atoms", "distances_Å": {"Mo–O": [2.058, 2.059]}, "sum_of_those_bonds'_orders": 0.9, "ligand's_intrinsic_charge_e": -0.48}], "angles_degrees": {"O–Mo–O": [87, 88, 90, 92, 93, 177, 180]}, "centre's_charge_e": {"intrinsic": 1.43, "Bader": 2.12}, "centre's_intrinsic_spin_population": 2.65, "dipole_moment_D": 0.46, "highest_filled_level_eV": -4.8, "orbital_gap_eV": 3.08, "zero_point_energy_kJ_per_mol": 2226.7, "entropy_at_298_K_J_per_mol_K": 1117, "strongest_harmonic_infrared_bands_[cm⁻¹,km/mol]": [[1456, 415], [1565, 1241], [1603, 1247], [3046, 456], [3121, 470]], "atoms_Å": "Mo 0.000 0.000 0.000; C 2.206 -2.546 -3.327; C 1.253 -1.495 -3.905; C -0.090 -2.152 -4.237; C 1.857 -0.910 -5.174; C 1.005 -0.464 -2.808; O 0.474 -0.950 -1.764; C 1.350 0.880 -2.979; C 1.188 1.893 -2.028; C 1.574 3.338 -2.331; C 2.587 3.777 -1.270; C 0.301 4.181 -2.201; C 2.173 3.538 -3.716; O 0.717 1.726 -0.863; H 1.793 -2.981 -2.417; H 3.176 -2.104 -3.087; H 2.367 -3.343 -4.057; H -0.790 -1.422 -4.651; H -0.537 -2.586 -3.343; H 0.057 -2.941 -4.977; H 2.832 -0.455 -4.988; H 2.000 -1.708 -5.905; H 1.205 -0.161 -5.625; H 1.779 1.160 -3.925; H 2.176 3.651 -0.269; H 2.843 4.829 -1.416; H 3.506 3.191 -1.340; H 0.539 5.237 -2.349; H -0.437 3.890 -2.952; H -0.145 4.055 -1.215; H 3.090 2.960 -3.849; H 2.423 4.592 -3.851; H 1.471 3.262 -4.506; C -4.934 2.546 -0.442; C -3.929 1.582 -1.054; C -4.603 0.229 -1.294; C -3.432 2.148 -2.388; C -2.700 1.336 -0.183; O -1.871 0.520 -0.688; C -2.542 1.976 1.050; C -1.468 1.797 1.927; C -1.401 2.536 3.260; C -1.295 1.485 4.369; C -0.127 3.388 3.240; C -2.601 3.433 3.528; O -0.474 1.038 1.713; H -5.325 2.177 0.509; H -5.780 2.665 -1.123; H -4.502 3.535 -0.278; H -4.970 -0.196 -0.357; H -3.903 -0.477 -1.739; H -5.454 0.353 -1.967; H -2.950 3.118 -2.245; H -4.274 2.284 -3.071; H -2.711 1.473 -2.848; H -3.322 2.648 1.359; H -0.436 0.836 4.201; H -1.180 1.978 5.337; H -2.193 0.865 4.407; H 0.749 2.765 3.061; H -0.176 4.145 2.454; H -0.007 3.898 4.198; H -2.700 4.216 2.774; H -3.533 2.865 3.562; H -2.477 3.921 4.497; C 4.203 -3.026 2.052; C 3.746 -1.701 1.456; C 4.093 -0.564 2.421; C 4.462 -1.474 0.121; C 2.247 -1.633 1.182; O 1.866 -0.524 0.698; C 1.407 -2.718 1.451; C 0.022 -2.741 1.259; C -0.806 -3.976 1.601; C -1.873 -3.554 2.614; C -1.484 -4.436 0.306; C 0.011 -5.124 2.177; O -0.663 -1.779 0.795; H 3.998 -3.864 1.384; H 5.281 -2.992 2.219; H 3.725 -3.224 3.014; H 5.171 -0.540 2.594; H 3.781 0.396 2.011; H 3.596 -0.704 3.384; H 4.235 -2.276 -0.585; H 5.542 -1.453 0.277; H 4.153 -0.529 -0.325; H 1.862 -3.603 1.857; H -2.476 -2.737 2.220; H -1.415 -3.223 3.549; H -2.528 -4.399 2.836; H -2.132 -5.291 0.511; H -0.743 -4.740 -0.437; H -2.085 -3.633 -0.119; H 0.506 -4.843 3.109; H -0.652 -5.964 2.394; H 0.769 -5.476 1.474"}}, {"species": "H2", "name": "hydrogen", "formula": "H2", "smiles": "[H][H]", "spin": "singlet"}, {"species": "MoH(thd)2", "name": "hydridobis(2,2,6,6-tetramethyl-3,5-heptanedionato)molybdenum", "formula": "C22H39MoO4", "spin": "quartet", "⟨S²⟩_in_ωB97M-V": 3.765, "spins_tried": ["doublet", "quartet"], "electronic_energies_of_other_low_spins_over_this_one_kJ_per_mol": {"broken-symmetry doublet (a mixture of spins, with ⟨S²⟩ = 1.11 in ωB97M-V)": {"ωB97M-V": 48.4, "PBE0-D3(BJ)": 33.9, "r²SCAN-D4": 18.7, "ωB97M(2)": 32.4}}, "starts_relaxed": {"by the learned potential": 98, "by DFT, until clearly higher": 4}, "in_PBE0-D3(BJ)": {"bonds_to_the_centre": [{"ligand": "H", "count": 1, "distances_Å": {"Mo–H": 1.682}, "bond_order": 0.92, "relaxed_force_constant_N_per_m": 211, "ligand's_intrinsic_charge_e": -0.18}, {"ligand": "thd", "count": 2, "binds": "by 2 of its 2 possible donor atoms", "distances_Å": {"Mo–O": [2.059, 2.059]}, "sum_of_those_bonds'_orders": 0.92, "ligand's_intrinsic_charge_e": -0.47}], "angles_degrees": {"H–Mo–O": [95], "O–Mo–O": [86, 94, 170]}, "centre's_charge_e": {"intrinsic": 1.13, "Bader": 1.76}, "centre's_intrinsic_spin_population": 2.84, "dipole_moment_D": 1.68, "highest_filled_level_eV": -4.93, "orbital_gap_eV": 3.02, "zero_point_energy_kJ_per_mol": 1499.7, "entropy_at_298_K_J_per_mol_K": 839, "strongest_harmonic_infrared_bands_[cm⁻¹,km/mol]": [[1440, 480], [1567, 1001], [1592, 935], [3047, 305], [3122, 305]], "atoms_Å": "Mo 0.000 0.000 0.000; H -1.557 -0.208 -0.601; C 0.253 -4.319 -1.915; C 1.562 -3.536 -2.051; C 2.202 -3.851 -3.396; C 2.519 -3.945 -0.927; C 1.230 -2.060 -1.859; O 0.711 -1.789 -0.731; C 1.495 -1.118 -2.857; C 1.265 0.256 -2.747; C 1.633 1.217 -3.873; C 0.344 1.921 -4.310; C 2.268 0.535 -5.077; C 2.609 2.249 -3.302; O 0.750 0.822 -1.733; H -0.220 -4.116 -0.955; H -0.449 -4.048 -2.707; H 0.454 -5.390 -1.990; H 2.408 -4.921 -3.454; H 1.543 -3.597 -4.229; H 3.149 -3.324 -3.530; H 3.465 -3.404 -1.001; H 2.078 -3.740 0.048; H 2.734 -5.014 -0.996; H 1.936 -1.474 -3.770; H -0.125 2.424 -3.465; H 0.571 2.662 -5.079; H -0.371 1.208 -4.725; H 2.501 1.287 -5.834; H 3.200 0.030 -4.815; H 1.595 -0.194 -5.534; H 3.540 1.774 -2.984; H 2.850 2.991 -4.065; H 2.172 2.759 -2.444; C -2.171 -2.166 3.603; C -1.123 -1.150 4.070; C 0.187 -1.877 4.382; C -1.624 -0.451 5.326; C -0.859 -0.203 2.904; O -0.425 -0.779 1.858; C -1.080 1.172 3.017; C -0.823 2.114 2.017; C -1.049 3.604 2.250; C -1.556 3.936 3.647; C 0.285 4.317 2.013; C -2.072 4.077 1.213; O -0.385 1.832 0.858; H -3.119 -1.674 3.375; H -1.831 -2.686 2.708; H -2.349 -2.900 4.391; H 0.954 -1.176 4.721; H 0.023 -2.610 5.175; H 0.560 -2.396 3.500; H -1.787 -1.194 6.110; H -2.572 0.062 5.156; H -0.900 0.274 5.704; H -1.452 1.538 3.957; H -2.521 3.466 3.851; H -1.691 5.016 3.732; H -0.850 3.629 4.420; H 0.150 5.396 2.113; H 0.664 4.103 1.014; H 1.034 4.000 2.742; H -1.726 3.858 0.203; H -2.221 5.155 1.307; H -3.036 3.586 1.360"}}, {"species": "Hthd", "name": "2,2,6,6-tetramethyl-3,5-heptanedione (enol)", "formula": "C11H20O2", "smiles": "CC(C)(C)C(=O)/C=C(\\O)C(C)(C)C", "spin": "singlet"}], "run_times": ["search over shapes, conformers and spins, with the learned potential OrbMol-v2, 4 runs (2 to 97 atoms): 10 to 3,313 s each on 4 vCPUs (AMD EPYC).", "PBE0-D3(BJ) relaxations and vibrations, in the DFT code, 2 runs (66 to 97 atoms): 423 to 780 s each on one H200.", "single points in four functionals, with PBE0's charges and bond orders, in the DFT code, 5 runs (66 to 99 atoms): 72 to 236 s each on one H200.", "PBE0-D3(BJ) relaxations and vibrations, in the DFT code (2 atoms): 3 s on 4 vCPUs (AMD EPYC).", "single points in four functionals, with PBE0's charges and bond orders, in the DFT code (2 atoms): 10 s on 4 vCPUs (AMD EPYC).", "PBE0-D3(BJ) relaxations and vibrations, in the DFT code (33 atoms): 122 s on 16 vCPUs (AMD EPYC).", "single points in four functionals, with PBE0's charges and bond orders, in the DFT code (33 atoms): 116 s on 16 vCPUs (AMD EPYC).", "PBE0 single points without and with spin–orbit coupling, in the DFT code, 3 runs (66 to 99 atoms): 578 to 847 s each on 32 vCPUs (AMD EPYC).", "PBE0 single points without and with spin–orbit coupling, in the DFT code (2 atoms): 3 s on 4 vCPUs (AMD EPYC).", "PBE0 single points without and with spin–orbit coupling, in the DFT code (33 atoms): 37 s on 8 vCPUs (AMD EPYC).", "search for the saddle point, with the learned potential OrbMol-v2 (99 atoms): 14,545 s on 4 vCPUs (AMD EPYC).", "PBE0-D3(BJ) saddle search and vibrations, in the DFT code (99 atoms): 186 s on one H200."]}